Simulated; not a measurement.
{"formula": "CrNbO4", "space_group": "C2/m", "property": "electronic permittivity and Born charges", "method": {"name": "HSE06 perturbation theory, with the ions held, on the structure from r²SCAN+U (U = 1 eV on Cr), in its magnetic order", "program": "dft", "known_error": "In our tests of HSE06 on 15 magnetic insulators, beside four in which it gave no value or didn't finish, the electronic permittivity was typically 6% from the measured one, and no crystal's mean error was much over 10%, except in two compounds of Eu, whose values were 20 and 51% too high."}, "notes": ["The indices and the reflectance, at normal incidence, hold well below the gap and above the vibrations, and the polarisability is by Clausius and Mossotti's relation. A single permittivity is a mean over directions, and the single index and the reflectance follow from the mean electronic permittivity. The principal indices are listed lowest first, and the birefringence is their spread.", "Tensors have x along a and y in the plane of a and b, and a Born tensor is that of the atom at its site's listed position, with a row for each direction of the field. An element's sites are numbered in the structure's order.", "The structure's stability wasn't tested in HSE06.", "The remaining notes are on the crystal's structure and ground state.", "In our tests on oxides, the gap in r²SCAN with a U missed measured ones by 0.5 eV on average, and was about as often too wide as too narrow.", "r²SCAN+U can choose the wrong magnetic order, or give one to a crystal that really has none."], "caution": "Some of these results are doubtful; see the notes after them.", "structure": {"cell": {"a": 12.337, "b": 3.871, "c": 6.605, "beta": 107.78}, "sites": [["Cr", "4i", 0.204, 0, 0.32], ["Nb", "4i", 0.1044, 0, 0.7305], ["O", "4i", 0.0545, 0, 0.3624], ["O", "4i", 0.1423, 0, 0.0143], ["O", "4i", 0.2606, 0, 0.643], ["O", "4i", 0.3631, 0, 0.3008]], "relaxed_in": "r²SCAN+U (U = 1 eV on Cr)", "starting_structure": "a calculated one from the Open Quantum Materials Database"}, "values": {"electronic_permittivity": 4.53, "refractive_index": 2.13, "principal_refractive_indices": [2.081, 2.135, 2.169], "birefringence": 0.088, "reflectance_below_the_gap": 0.13, "electronic_polarisability_Å3_per_formula_unit": 9.69, "electronic_permittivity_tensor": [[4.38, 0, 0.13], [0, 4.56, 0], [0.13, 0, 4.66]], "born_charges_e": [{"site": "Cr", "mean": 3.65, "tensor": [[3.72, 0, -0.37], [0, 3.4, 0], [-0.04, 0, 3.83]]}, {"site": "Nb", "mean": 5.96, "tensor": [[5.32, 0, 0.91], [0, 6.58, 0], [0.38, 0, 5.98]]}, {"site": "O1", "mean": -2.41, "tensor": [[-4.16, 0, -0.88], [0, -0.9, 0], [-0.82, 0, -2.16]]}, {"site": "O2", "mean": -2.14, "tensor": [[-0.78, 0, -0.17], [0, -0.93, 0], [-0.01, 0, -4.7]]}, {"site": "O3", "mean": -2.38, "tensor": [[-1.97, 0, 0.39], [0, -3.18, 0], [0.38, 0, -2.0]]}, {"site": "O4", "mean": -2.68, "tensor": [[-2.13, 0, 0.12], [0, -4.97, 0], [0.11, 0, -0.95]]}]}, "ground_state": {"method": "r²SCAN+U", "program": "dft", "energy_above_hull_meV_per_atom": 0, "magnetic_order": "antiferromagnetic"}, "notes_on_the_results": {"notes": ["Those differ slightly, which adds to the error of any difference between the runs, and can by itself fail a check.", "The field's k-mesh was a little too coarse. So HSE06's response is corrected by half of the change that PBEsol+U shows from that mesh to a converged one, since HSE06's electronic permittivity changed by about that share in our tests. Uncorrected, the mean electronic permittivity is 4.51."]}, "run_times": {"this_property": ["HSE06 single point (24 atoms, 25 k-points, spin-polarised): 33 s on 16 vCPUs (AMD EPYC).", "HSE06 DFPT permittivity and Born charges with their ground state (24 atoms, 25 k-points, spin-polarised): 43 min on 32 vCPUs (AMD EPYC).", "PBEsol+U single point (24 atoms, 36 k-points, spin-polarised): 14 s on 4 vCPUs (AMD EPYC).", "PBEsol+U single point (24 atoms, 144 k-points, spin-polarised): 15 s on 16 vCPUs (AMD EPYC).", "PBEsol+U single point with band energies, 2 runs (24 atoms, 144 k-points, spin-polarised): 16 s (bands at 21 k-points) and 27 s (bands at 98 k-points) on 16 vCPUs (AMD EPYC).", "PBEsol+U DFPT permittivity and Born charges with their ground state (24 atoms, 25 k-points, spin-polarised): 2.4 min on 16 vCPUs (AMD EPYC).", "PBEsol+U DFPT permittivity and Born charges with their ground state (24 atoms, 80 k-points, further k-points of its own for the field's response, spin-polarised): 86 s on 16 vCPUs (AMD EPYC).", "Together these used 24 vCPU-hours."]}}